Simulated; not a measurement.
{"formula": "TiMoN2", "space_group": "P4/mmm", "property": "vacancy", "of": {"defect": "Ti vacancy", "charge": 0}, "method": {"name": "r²SCAN supercell, relaxed in a fixed cell", "program": "dft", "known_error": "In 25 pure metals the vacancy's energy was 0.3 eV from the measured one on average and up to 1.1 eV off; no alloy or metallic compound was checked, and of magnetic compounds only two oxides, whose O vacancies were 0.3 and 0.9 eV too high."}, "caution": "The crystal's structure or ground state is in some doubt; see the notes after the results.", "structure": {"cell": {"a": 3.03, "c": 4.3}, "sites": [["Ti", "1a", 0, 0, 0], ["Mo", "1d", 0.5, 0.5, 0.5], ["N", "1b", 0, 0, 0.5], ["N", "1c", 0.5, 0.5, 0]], "relaxed_in": "r²SCAN", "starting_structure": "an ordered model of a disordered alloy, made by putting other elements into a structure from the Materials Project or the Crystallography Open Database and relaxing it with the learned potential PET-OMat"}, "values": {"formation_energy_with_its_atom_put_in_its_element_eV": null, "element_as": null, "change_of_net_moment_muB": null}, "ground_state": {"method": "r²SCAN", "program": "dft", "energy_above_hull_meV_per_atom": 195, "magnetic_order": "antiferromagnetic"}, "notes_on_the_results": {"notes": ["Its energy isn't settled. The crystal itself has a lower form, into which the defect lets it relax. With the atom put back, the supercell of 72 atoms relaxes to 48 meV per atom under the crystal, or 3.48 eV in all. There Mo has moved furthest, by 0.27 Å, and to within 0.1 Å the space group is P-1. It changes the moments of atoms over 5.3 Å away by up to 0.6 μB, so the supercell has left the crystal's magnetic state. In a supercell of 72 atoms that repeats every 9.6 Å, the calculation gave 2.88 eV for the vacancy, against ω-Ti (space group P6/mmm, lower in r²SCAN than its usual form). The vacancy is set against the supercell relaxed without it, which lies 3.48 eV under the undistorted crystal. A lone vacancy's energy in this crystal may be very different, so nothing here counts as a value. A learned potential (PET-OMat) finds the crystal itself ready to distort, as DFT does, so DFT started from the undistorted crystal. Other minima weren't looked for, and one may be lower.", "The remaining notes are on the crystal's structure and ground state.", "Only some starts reach its moments, and DFT often gives such a metal moments that the real one lacks, so this one's may not be real."]}, "run_times": {"this_property": ["The learned potential PET-OMat, relaxations of a supercell with a vacancy (71 atoms, 1 defect position): 48 s on 16 vCPUs (AMD EPYC).", "r²SCAN relaxation in a fixed cell, 4 runs (3×3×3 k-mesh, spin-polarised): from 3.6 min (72 atoms, 8 steps) to 6.8 min (71 atoms, 18 steps) on 16 vCPUs (AMD EPYC), summing to 21 min.", "r²SCAN single point, 3 runs: from 48 s (8 atoms, 1,944 k-points, spin-polarised) to 3.3 min (71 atoms, 6×6×6 k-mesh) on 16 vCPUs (AMD EPYC), summing to 6.7 min.", "r²SCAN single point (8 atoms, 243 k-points, spin-polarised): 25 s on 4 vCPUs (AMD EPYC).", "Together these used 7.6 vCPU-hours.", "Its runs, timed or not, include those on the perfect crystal, but not any shared ones behind its element's energy."]}}